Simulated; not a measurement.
{"material": "amorphous Al₆₀La₃₄Ta₆ oxide", "nominal_atomic_percent": {"Al": 23.44, "La": 13.28, "O": 60.94, "Ta": 2.34}, "how_its_cells_were_made": "The learned potential PET-MAD-S 1.6 cooled 6 melts of about 98 atoms (starting temperature 3400 to 3900 K) at 74 to 85 K/ps, with its pressure corrected to DFT's, to 45% of their starting temperature, and then to 300 K in a few ps. VASP, in r²SCAN+rVV10 without spin, then relaxed each glass's atoms and volume at 0 K. Springs kept the hot anions from pairing. So fast a quench leaves more disorder than a real glass has, and the composition may really crystallise or unmix.", "cell": "Number 3 of 6. One cell's values scatter about the glass's.", "atoms_in_the_cell": {"Al": 22, "La": 13, "O": 60, "Ta": 3}, "structure": {"method": "A learned potential's quench, last relaxed in r²SCAN+rVV10 by our DFT code.", "cubic_cell_side_angstrom": 10.974, "positions_angstrom": {"Al": [[2.76, 6.31, 9.7], [10.52, 6.74, 5.16], [1.67, 8.93, 0.53], [4.29, 6.05, 6.61], [6.61, 10.81, 6.87], [9.69, 3.97, 0.33], [1.01, 3.66, 9.74], [7.95, 2.65, 2.26], [8.9, 1.54, 5.39], [8.24, 1.71, 8.43], [0.37, 1.52, 7.6], [10.23, 9.78, 4.68], [10.18, 7.84, 2.37], [7.73, 5.69, 1.65], [4.2, 0.79, 5.6], [1.46, 6.95, 7.52], [9.0, 4.4, 4.29], [3.8, 10.17, 2.94], [0.51, 5.01, 2.85], [4.79, 8.84, 5.37], [4.84, 1.71, 3.0], [1.77, 10.04, 6.25]], "La": [[3.39, 9.82, 8.79], [6.03, 3.37, 5.66], [6.54, 5.13, 9.4], [9.83, 6.92, 10.24], [7.75, 7.7, 6.51], [4.97, 7.75, 0.88], [9.78, 4.4, 7.37], [9.85, 0.3, 10.93], [3.61, 2.71, 8.27], [1.35, 2.05, 4.23], [4.18, 4.23, 0.91], [7.41, 10.5, 3.28], [5.66, 1.0, 0.02]], "O": [[5.23, 3.19, 10.08], [5.25, 10.92, 2.26], [8.95, 5.9, 5.19], [0.85, 10.45, 4.86], [4.51, 3.48, 3.5], [9.29, 9.22, 9.82], [3.56, 10.03, 5.98], [2.46, 4.53, 10.1], [10.64, 3.97, 3.98], [2.8, 8.03, 10.5], [3.39, 2.33, 5.96], [7.87, 3.41, 8.39], [8.06, 4.36, 2.82], [7.16, 9.52, 7.97], [3.65, 6.29, 2.38], [0.11, 6.69, 3.48], [9.97, 1.37, 8.69], [4.44, 8.73, 3.67], [0.38, 6.04, 6.5], [8.39, 3.34, 5.52], [8.91, 10.75, 5.18], [3.12, 6.46, 7.95], [7.71, 1.22, 6.8], [1.17, 10.41, 10.64], [2.08, 4.29, 3.19], [9.02, 2.44, 0.87], [7.1, 7.59, 10.33], [1.16, 3.06, 8.08], [6.35, 9.71, 5.46], [6.04, 5.74, 1.4], [10.58, 1.91, 6.04], [8.48, 6.27, 8.13], [3.42, 0.84, 9.98], [5.18, 7.6, 6.54], [0.93, 1.04, 2.11], [9.75, 9.38, 3.04], [3.39, 0.66, 3.89], [7.64, 10.24, 0.76], [1.06, 2.22, 10.74], [2.91, 6.01, 5.41], [10.86, 4.87, 1.26], [7.57, 0.62, 9.6], [5.33, 5.48, 4.97], [8.71, 7.09, 1.87], [4.44, 6.11, 10.35], [5.36, 9.67, 10.17], [1.68, 0.36, 7.47], [3.6, 1.85, 1.49], [8.51, 1.64, 3.56], [8.32, 5.04, 0.12], [6.28, 2.29, 1.96], [5.68, 1.28, 4.62], [10.36, 4.26, 9.72], [1.64, 8.64, 7.24], [2.77, 9.9, 1.56], [0.94, 6.62, 9.19], [5.02, 4.61, 7.45], [5.08, 0.66, 7.28], [0.26, 8.06, 1.0], [9.96, 8.32, 5.61]], "Ta": [[7.37, 9.4, 9.95], [3.7, 5.24, 3.89], [2.1, 0.93, 0.66]]}}, "density": {"method": "The volume that VASP's r²SCAN+rVV10 gave after the learned potential's quench.", "known_error": "It was 4% from the measured density (root mean square) in 45 oxide glasses and dense films.", "g_per_cm3": 4.9}, "thermal_conductivity": {"method": "Calculated by the harmonic theory of Allen and Feldman, in r²SCAN+rVV10 without spin, by our plane-wave PAW DFT code. That relaxed the cell's atoms again at its volume, to 0.003 eV/Å, and found its force constants by perturbation theory, at 500 eV and Γ. They were interpolated to 4×4×4 wavevectors, with the long-ranged forces of the Born charges. A mode's diffusivity sums its couplings to the others by the heat flux, and we gave that sum's delta function a Gaussian's standard deviation of 1.2 meV, which is four spacings of the lower half of the modes. The modes have Bose–Einstein statistics, and the structure is frozen at every temperature. Anharmonicity, the long free paths of sound waves, any electrons' heat and a film's interfaces are left out.", "known_error": "It usually reads low, and it failed its check on films. For about 55 bulk oxide glasses at room temperature, it gave a median 0.8 of the measured value, and 0.65 to 1.1 for eight in ten. About a quarter of those were measured as diffusivities, which we multiplied by our own heat capacities. For 19 oxide and nitride films the median was 0.8 too, but that range was 0.5 to 1.6, and it predicted the changes between one laboratory's films no better than assuming none. In–Zn and In–Ga–Zn oxides read 0.45 to 0.75, and no oxide of Hf or Zr could be checked. Other temperatures are nearly unchecked, and the cold values can be much lower still, as Si₃N₄'s was at 100 K.", "at_300_k_w_per_m_k": 0.812, "along_x_y_and_z_at_300_k_w_per_m_k": [0.782, 0.859, 0.795], "by_temperature_w_per_m_k": {"100 K": 0.369, "150 K": 0.538, "200 K": 0.661, "250 K": 0.749, "300 K": 0.812, "400 K": 0.892, "500 K": 0.937, "600 K": 0.964}}, "dielectric_response": {"method": "Perturbation theory in r²SCAN+rVV10 by our DFT code, on a shifted 2×2×2 mesh, with the ions' part from the harmonic modes at Γ. One soft mode can dominate that part in a cell.", "known_error": "These weren't themselves checked against measurements. In 356 oxide cells both constants were a median 2% above those of a method in VASP, whose static constant erred by about 25% against measured oxides. That one was 1.6 to 1.8 times too high for five of nine films with much La or Zr, and only 0.4 to 0.6 of the four highest measured constants, those of Nb₂O₅, SrTa₂O₆, LaLuO₃ and a bismuth borate.", "electronic_dielectric_constant": 3.42, "static_dielectric_constant": 14.1, "mean_born_charges_e": {"Al": 2.72, "La": 4.01, "O": -2.13, "Ta": 5.19}}, "run_times": ["r²SCAN+rVV10 relaxation, perturbation theory with a field and Allen–Feldman sums in our DFT code (98 atoms): 444 s on 16 vCPUs (AMD EPYC)."]}